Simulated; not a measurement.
{"formula": "Sr2Ti2Sb2OF2", "space_group": "I4/mmm", "property": "core-level shift in X-ray photoemission", "of": {"line": "Sr 3d", "reference": "strontium, in space group 225"}, "method": {"name": "r²SCAN without spin–orbit coupling, with a core electron lifted to the Fermi level on one atom in a supercell of 108 atoms, and the valence electrons relaxed (ΔSCF). Our own script subtracts the reference crystal's result", "program": "VASP 6.6.1", "known_error": "Our only tests on magnets were ten lines of Fe, Co, Ni, NiO, Co₃Sn₂S₂, CuBi₂O₄ and VN (to which r²SCAN gives moments), of which divalent Cu's lay 1.5 eV below the measured one, and the others from 0.7 below to 0.4 above, while in ionic oxides without moments most lines were about 1 eV too high."}, "notes": ["A positive shift is a higher binding energy than the reference's. The initial-state part is from the level's depth in the ground state, and the screening part is positive where the hole is screened less well than in the reference. Satellites, vibrations and surfaces are left out.", "The level's depth is from the crystal's own cell, and the screening part from two runs of the supercell with the same settings, with the hole and without. There the hole's atom is a species of its own, and the others may have softer PAW files.", "The reference was calculated at its measured structure.", "The remaining notes are on the crystal's structure and ground state.", "Without a U, r²SCAN can turn an insulating oxide or halide with moments into a metal.", "r²SCAN can give a metal moments that are too large, or that the real one lacks, and can choose the wrong order."], "caution": "Some of these results are doubtful; see the notes after them.", "values": {"binding_energy_from_the_fermi_level_eV": 134.1, "binding_energy_shift_eV": -0.1, "initial_state_part_eV": -1.14, "screening_part_eV": 1.04, "counted_from": "the Fermi level", "reference_counted_from": "the Fermi level"}, "structure": {"cell": {"a": 4.118, "c": 20.983}, "sites": [["Sr", "4e", 0, 0, 0.1838], ["Ti", "4c", 0, 0.5, 0], ["Sb", "4e", 0, 0, 0.4041], ["O", "2a", 0, 0, 0], ["F", "4d", 0, 0.5, 0.25]], "relaxed_in": "r²SCAN", "starting_structure": "a calculated one from the Materials Project"}, "ground_state": {"method": "r²SCAN", "program": "our DFT code", "energy_above_hull_meV_per_atom": 0, "magnetic_order": "antiferromagnetic"}, "notes_on_the_results": {"notes": ["The spins were started in the crystal's antiferromagnetic order. The reference, strontium, is calculated with no moments allowed, so any shift includes what the moments themselves do.", "A magnetic oxide or halide that has no gap here may be a false metal, whose orbitals can rearrange throughout the supercell once the hole lowers the symmetry, and so make the hole too cheap. A cell of 54 atoms gives the same cost within 0.1 eV, which shows no sign of such a rearrangement. It doesn't tell whether the real crystal has a gap.", "The remaining notes are on the crystal's structure and ground state.", "In its magnetic order, a distortion strains the crystal by up to 0.6% and shifts atoms by up to 0.05 Å, which is averaged out in the structure that is given."]}, "run_times": {"this_property": ["VASP, r²SCAN ground state with its core levels, 2 runs: 19 s (1 atom, 16×16×16 k-mesh) and 36 min (18 atoms, 240 k-points, spin-polarised) on 16 vCPUs (AMD EPYC).", "VASP, r²SCAN ΔSCF core-level binding energy from a ground state and a core-hole run, 3 runs: from 13 min (27 atoms, 16 k-points) to 94 min (108 atoms, 16 k-points, spin-polarised) on 16 vCPUs, summing to 2.5 h.", "Together these used 50 vCPU-hours.", "Its runs, timed or not, include those on its reference."]}}